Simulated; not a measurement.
{"formula": "Fr3CeF6", "space_group": "C2/m", "property": "Bader charges", "method": {"name": "r²SCAN+U (U = 1 eV on Ce), with Bader's analysis of the density", "program": "our DFT code", "known_error": "In our tests on over 100 crystals, our DFT code's and VASP's mean charges of an element differed by 0.01 e in the median, and by about 0.3 e at most, in perchlorates, where our DFT code's match a calculation with all the electrons."}, "notes": ["A Bader charge is not an oxidation state: in a salt it's usually smaller, and in an alloy it also counts how the atoms share the space.", "Our own script averages the atoms' charges, and gives any maximum of the density on a bond between two like atoms of a non-metal or metalloid to those atoms.", "The values leave out spin–orbit coupling.", "The remaining notes are on the crystal's structure and ground state.", "Nearly all the compounds of Fr from which the hull is built are copies of like elements' compounds, so a missing competing phase is likelier than usual.", "In our tests on UO₂, CeO₂ and CeF₃, the gap in r²SCAN+U was about 1 to 3 eV too narrow (against the measured gaps in Chen and Kaltsoyannis, J. Phys. Chem. C 126, 11426, 2022; Lukens et al., Chemical Science, 2023; and Itoh et al., Journal of Luminescence, 2009).", "r²SCAN+U can choose the wrong magnetic order, or give one to a crystal that really has none."], "caution": "The crystal's structure or ground state is in some doubt; see the notes after the results.", "structure": {"cell": {"a": 12.238, "b": 7.103, "c": 7.34, "beta": 123.76}, "sites": [["Fr", "2a", 0, 0, 0], ["Fr", "4i", 0.2448, 0, 0.7302], ["Ce", "2d", 0, 0.5, 0.5], ["F", "4i", 0.2915, 0, 0.1838], ["F", "8j", 0.0662, 0.2735, 0.3559]], "relaxed_in": "r²SCAN+U (U = 1 eV on Ce)", "starting_structure": "a guess, made by putting other elements into another crystal's structure, with its cell estimated from like compounds, by learned potentials and a fit to DFT's volumes"}, "values": {"mean_charges_e": {"Fr": 0.93, "Ce": 2.29, "F": -0.85}, "mean_basin_volumes_Å3": {"Fr": 42.8, "Ce": 18.4, "F": 19.3}}, "ground_state": {"method": "r²SCAN+U", "program": "our DFT code", "energy_above_hull_meV_per_atom": 0, "magnetic_order": "ferromagnetic", "kind_of_order_is_decided_in_this_method": false}, "notes_on_the_results": {"notes": ["The remaining notes are on the crystal's structure and ground state.", "The magnetic order is undecided, since the lowest states are too close to rank with confidence. The spins lie 7.1 Å or more apart and hardly couple, so they would be paramagnetic at all but the lowest temperatures."]}, "run_times": {"this_property": ["Our DFT code, r²SCAN+U single point with Bader charges (10 atoms, 144 k-points, spin-polarised): 36 s on 16 vCPUs (Intel Xeon)."]}}